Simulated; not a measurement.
{"formula": "ScNbO4", "space_group": "Pnc2", "property": "point defect", "of": {"defect": "F on O's site", "site": ["O", "4c", 0.189, 0.2115, 0.2853]}, "method": {"name": "HSE06 supercell at one k-point, with the atoms held where r²SCAN left them after a search in PBEsol, and corrected for its size", "program": "VASP 6.6.1, with our DFT code for the band gap and the permittivities, and pydefect 0.10.1 for the correction"}, "notes": ["Charges from +1 to −1 were calculated, in a supercell of 96 atoms whose images lie 11.2 Å apart. There, at one mean-value k-point, away from Γ, VASP relaxed eleven defect structures with PBEsol, and then, with r²SCAN, the best at each charge that the defect held. A relaxation stops, often at its first step in the second functional, once it is predicted to gain under 4 meV more in the first or 8 meV in the second, and that gain is counted. One that runs out of steps may have up to 50 meV left. The size correction (after Kumagai and Oba) uses a static permittivity of 18 to 29 by axis. Of two sites it is on the one that is lowest at a charge of +1, by 0.48 eV in PBEsol. Its other charges were started only there, and on another site its levels may differ.", "Only the nearest neighbours are listed, so longer bonds may be left out.", "In such a compound of Nb, HSE06's gap may be too wide as well as too narrow, and the levels' depths err with it.", "The remaining notes are on the crystal's structure and ground state.", "In a wide-gap oxide of Ti, V, Nb, Ta, Mo or W, the gap in r²SCAN is typically 0 to 15% below the measured edge of absorption, by our tests."], "caution": "Some of these results are doubtful; see the notes after them.", "values": {"host_band_gap_eV": 4.92, "stable_charges": [1, 0], "further_charges_may_be_stable": true, "transition_levels": [{"charges": "+1/0", "above_valence_band_eV": 4.09, "below_conduction_band_eV": 0.83}]}, "structure": {"cell": {"a": 5.104, "b": 4.813, "c": 5.705}, "sites": [["Sc", "2a", 0, 0, 0], ["Nb", "2b", 0.5, 0, 0.3667], ["O", "4c", 0.189, 0.2115, 0.2853], ["O", "4c", 0.337, 0.7397, 0.5658]], "relaxed_in": "r²SCAN", "starting_structure": "a calculated one from the Alexandria database"}, "ground_state": {"method": "r²SCAN", "program": "our DFT code", "energy_above_hull_meV_per_atom": 14, "magnetic_order": "none"}, "notes_on_the_results": {"notes": ["VASP then ran HSE06 on three of the defect's structures and on the perfect cell, with the atoms held. Those are the states that were stable in r²SCAN or might become so, and the hybrid hasn't tested any other charge. The valence-band top is the perfect cell's highest level, moved by r²SCAN's step from its k-point to the true top, and the gap of 4.9 eV is HSE06's by our DFT code.", "As the Fermi level rises through the gap, the defect's charge goes from +1 to 0. (+1/0) lies 4.09 eV above the valence-band top and 0.83 eV below the conduction-band bottom. No negative state was found to be stable in the gap (but no starting structure put a second electron into the first one's distortion).", "Counting from the valence-band top, the study from r²SCAN's energies, in the same gap, has (+1/0) at 4.08 eV. That study's energy at a charge of 0 isn't plain r²SCAN's, whose self-interaction tends to spread a carrier. The trapped electron's energy is taken from its orbital, as calculated in the same structure without that carrier.", "At a charge of +1, it has 2 Sc at 2.15 to 2.27 Å and 1 Nb at 2.19 Å, where O had 1 Nb at 1.94 Å and 2 Sc at 2.09 to 2.15 Å. At a charge of 0, with one unpaired electron and 82% of the atoms' spin on one Nb, it has 2 Sc at 2.12 to 2.25 Å and 1 Nb at 2.21 Å, where O had 1 Nb at 1.94 Å and 2 Sc at 2.09 to 2.15 Å.", "With self-interaction taken out, the study in r²SCAN traps an electron 0.84 eV from the conduction-band bottom, at a charge of 0. Methods can differ by half an eV or more on such a carrier, even on one structure.", "At a charge of −1 the extra electrons spread widely from each of the search's usual starting structures that settled in PBEsol, whose conduction band lies too low. A DX centre isn't ruled out.", "The remaining notes are on the crystal's structure and ground state.", "The crystal lies 14 meV per atom above another structure of this formula, one from the Materials Project in space group P2/c."], "on_the_method": {"known_error": "Twenty donors' levels were 0.13 eV from measured ones on average, but the eight deeper than 0.1 eV were 0.3 off and the worst 1.2."}}, "run_times": {"this_property": ["Our DFT code, r²SCAN single point (12 atoms, 72 k-points): 8 s on 4 vCPUs (AMD EPYC).", "Our DFT code, HSE06 single point with band energies (12 atoms, 36 k-points, bands at 2 k-points): 35 s on 16 vCPUs (AMD EPYC).", "Our DFT code, r²SCAN single point with band energies (12 atoms, 128 k-points, bands at 4 k-points): 10 s on 4 vCPUs (AMD EPYC).", "Our DFT code, r²SCAN DFPT Γ-point phonons, permittivity and Born charges with their ground state (12 atoms, 72 k-points, further k-points of its own for the field's response): 21 s on 16 vCPUs (AMD EPYC).", "pydefect, finite-size charge corrections, 15 runs: 2 to 4 s each on 4 vCPUs (AMD EPYC), summing to 38 s.", "Its runs, timed or not, include those on the perfect crystal, and the semilocal search for the defect's structures."]}}